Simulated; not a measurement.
{"formula": "AgCuCl4", "space_group": "C2/c", "property": "magnetic ground state among collinear orders", "method": {"name": "r²SCAN+rVV10", "program": "dft", "known_error": "On insulators without a U in our tests, it told rightly whether a magnet has a net moment or is an antiferromagnet in 124 of 135, missed measured ordered moments by 0.4 μB on average, and gave an order to 9 of 22 that really have none. Its competing phases and elements may have used any of our builds. Put on one zero, their energies agreed within 0.13 meV per atom in nine of ten, but about one magnetic run in fifty ended in another state."}, "notes": ["The moments are spins alone, and a site's is that within a sphere whose radius is about 0.4 of its atom's shortest bond.", "A label such as Cl1 counts that element's sites, in the structure's order.", "r²SCAN binds monovalent Cu in halides too weakly against divalent Cu and the metal, by 0.3 to 0.5 eV for each Cu atom in our tests against measurement. So it makes the real CuCl, CuBr and CuI unstable, and halides with less Cu too stable.", "Without a U, the gap in r²SCAN+rVV10 of a compound with moments on an open d shell can be several times too narrow."], "caution": "Some of these results are doubtful; see the notes after them.", "values": {"magnetic_order": "antiferromagnetic", "kind_of_order_is_decided_in_this_method": true, "net_moment_μB_per_formula_unit": 0.0, "site_moments_μB": {"Ag": [0.32, -0.32], "Cu": [0.57, -0.57], "Cl1": [0.16, -0.16, 0.0], "Cl2": [0.19, -0.19, 0.01, -0.01]}, "list_of_orders": [{"order": "the ground state's order (spins opposed in half of the Ag–Cu pairs at 3.43 Å, none of the Cu–Cu pairs at 3.94 Å, half of the Ag–Cu pairs at 3.99 Å and none at 5.88 Å)", "energy_meV_per_magnetic_atom": -26}, {"order": "spins opposed in half of the Ag–Cu pairs at 3.43 Å, half of the Cu–Cu pairs at 3.94 Å, all of the Ag–Cu pairs at 3.99 Å and half at 5.88 Å", "energy_meV_per_magnetic_atom": -26}, {"order": "spins opposed in half of the Ag–Cu pairs at 3.43 Å, all of the Cu–Cu pairs at 3.94 Å, half of the Ag–Cu pairs at 3.99 Å and all at 5.88 Å", "energy_meV_per_magnetic_atom": -26}, {"order": "parallel spins (no moment on Ag)", "energy_meV_per_magnetic_atom": 0}]}, "structure": {"cell": {"a": 6.874, "b": 13.446, "c": 6.938, "beta": 120.29}, "sites": [["Ag", "4e", 0, 0.1759, 0.25], ["Cu", "4e", 0, 0.6784, 0.25], ["Cl", "8f", 0.2369, 0.1998, 0.7549], ["Cl", "8f", 0.2309, 0.4407, 0.7516]], "relaxed_in": "r²SCAN+rVV10", "starting_structure": "a calculated one from the Alexandria database"}, "ground_state": {"method": "r²SCAN+rVV10", "program": "dft", "energy_above_hull_meV_per_atom": 13}, "notes_on_the_results": {"notes": ["By their coarse meshes of k-points, the list's energies can be several meV off.", "Learned potentials relaxed some other structures of this formula and put them higher, and DFT didn't calculate them, so one may still be lower.", "Spins are opposed in half of the Ag–Cu pairs at 3.44 Å and in none of the Cu–Cu pairs at 3.94 Å. The pairs that Cl bridges at over 140° are Ag–Cl–Cu at 5.99 Å (168°), half opposed.", "This is the lowest state found from 28 collinear starts. The list's distances and energies, per Ag or Cu atom, are from rougher runs with fewer k-points, on the structure relaxed from parallel spins. With the two compared states relaxed and with the full k-points, this state lies 25 meV per Ag or Cu atom below parallel spins. The list leaves out further states, from −26 up. In the list, the state at 0 is a metal.", "In its magnetic order, a distortion strains the crystal by up to 0.4% and shifts atoms by up to 0.01 Å, which is averaged out in the structure that is given."]}}